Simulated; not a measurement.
{"formula": "Sr13Mn8O30", "space_group": "P-1", "property": "electric field gradients and quadrupole couplings", "method": {"name": "r²SCAN+U (U = 1.7 eV on Mn)", "program": "dft", "known_error": "In our tests on 74 crystals, none a known magnet or with a U, 83 quadrupole couplings lay typically 10% from the measured ones, but small ones can be far off, and in four salts with nearly degenerate d orbitals Fe's Mössbauer splittings were mostly 1.6 to 3 times too large."}, "notes": ["The gradients are for atoms at rest. Vzz is the tensor's principal value of largest size. A coupling is the size of eQVzz/h, for the isotope's tabulated quadrupole moment Q (Stone, IAEA, INDC(NDS)-0833, 2021). A site's number counts its element's sites in the structure's order.", "The gradients are those of the magnetic state, whose order, uneven filling of the orbitals or slight distortion can give a site a gradient or an asymmetry that the structure's symmetry forbids. Where it makes a site's atoms differ, the largest is given. An NQR line leaves out the hyperfine field of that order, which would split it.", "The remaining notes are on the crystal's structure and ground state.", "In our tests on oxides, the gap in r²SCAN with a U missed measured ones by 0.5 eV on average, and was about as often too wide as too narrow.", "r²SCAN+U can choose the wrong magnetic order, or give one to a crystal that really has none."], "caution": "Some of these results are doubtful; see the notes after them.", "values": {"sites": {"Sr1": {"Vzz_1e21_V_per_m2": 8.51, "asymmetry": 0.82, "isotope": "87Sr", "quadrupole_coupling_size_MHz": 62.8, "highest_NQR_line_MHz": 9.87}, "Sr2": {"Vzz_1e21_V_per_m2": 3.48, "asymmetry": 0.81, "isotope": "87Sr", "quadrupole_coupling_size_MHz": 25.7, "highest_NQR_line_MHz": 4.04}, "Sr3": {"Vzz_1e21_V_per_m2": 4.96, "asymmetry": 0.52, "isotope": "87Sr", "quadrupole_coupling_size_MHz": 36.6, "highest_NQR_line_MHz": 5.96}, "Sr4": {"Vzz_1e21_V_per_m2": -6.83, "asymmetry": 0.92, "isotope": "87Sr", "quadrupole_coupling_size_MHz": 50.3, "highest_NQR_line_MHz": 7.79}, "Sr5": {"Vzz_1e21_V_per_m2": 8.64, "asymmetry": 0.46, "isotope": "87Sr", "quadrupole_coupling_size_MHz": 63.7, "highest_NQR_line_MHz": 10.4}, "Sr6": {"Vzz_1e21_V_per_m2": -5.03, "asymmetry": 0.38, "isotope": "87Sr", "quadrupole_coupling_size_MHz": 37.1, "highest_NQR_line_MHz": 6.12}, "Sr7": {"Vzz_1e21_V_per_m2": -6.03, "asymmetry": 0.57, "isotope": "87Sr", "quadrupole_coupling_size_MHz": 44.5, "highest_NQR_line_MHz": 7.21}, "Mn1": {"Vzz_1e21_V_per_m2": 2.4, "asymmetry": 0.49, "Vzz_axis": "at 83° to its shortest bond (to O)", "isotope": "55Mn", "quadrupole_coupling_size_MHz": 19.1, "highest_NQR_line_MHz": 5.51}, "Mn2": {"Vzz_1e21_V_per_m2": -2.03, "asymmetry": 0.35, "Vzz_axis": "at 17° to its shortest bond (to O)", "isotope": "55Mn", "quadrupole_coupling_size_MHz": 16.2, "highest_NQR_line_MHz": 4.74}, "Mn3": {"Vzz_1e21_V_per_m2": -1.3, "asymmetry": 0.93, "Vzz_axis": "at 19° to its shortest bond (to O)", "isotope": "55Mn", "quadrupole_coupling_size_MHz": 10.4, "highest_NQR_line_MHz": 2.77}, "Mn4": {"Vzz_1e21_V_per_m2": 2.28, "asymmetry": 0.83, "Vzz_axis": "at 20° to its shortest bond (to O)", "isotope": "55Mn", "quadrupole_coupling_size_MHz": 18.2, "highest_NQR_line_MHz": 4.95}, "O1": {"Vzz_1e21_V_per_m2": -11.0, "asymmetry": 0.76, "isotope": "17O", "quadrupole_coupling_size_MHz": 6.83, "highest_NQR_line_MHz": 1.88}, "O2": {"Vzz_1e21_V_per_m2": -11.2, "asymmetry": 0.71, "isotope": "17O", "quadrupole_coupling_size_MHz": 6.92, "highest_NQR_line_MHz": 1.92}, "O3": {"Vzz_1e21_V_per_m2": -7.13, "asymmetry": 0.45, "isotope": "17O", "quadrupole_coupling_size_MHz": 4.41, "highest_NQR_line_MHz": 1.28}, "O4": {"Vzz_1e21_V_per_m2": -7.41, "asymmetry": 0.38, "isotope": "17O", "quadrupole_coupling_size_MHz": 4.59, "highest_NQR_line_MHz": 1.34}, "O5": {"Vzz_1e21_V_per_m2": -6.75, "asymmetry": 0.59, "isotope": "17O", "quadrupole_coupling_size_MHz": 4.18, "highest_NQR_line_MHz": 1.18}, "O6": {"Vzz_1e21_V_per_m2": -7.51, "asymmetry": 0.49, "isotope": "17O", "quadrupole_coupling_size_MHz": 4.65, "highest_NQR_line_MHz": 1.34}, "O7": {"Vzz_1e21_V_per_m2": -7.03, "asymmetry": 0.71, "isotope": "17O", "quadrupole_coupling_size_MHz": 4.35, "highest_NQR_line_MHz": 1.21}, "O8": {"Vzz_1e21_V_per_m2": -7.77, "asymmetry": 0.48, "isotope": "17O", "quadrupole_coupling_size_MHz": 4.81, "highest_NQR_line_MHz": 1.39}, "O9": {"Vzz_1e21_V_per_m2": 8.99, "asymmetry": 0.22, "isotope": "17O", "quadrupole_coupling_size_MHz": 5.56, "highest_NQR_line_MHz": 1.65}, "O10": {"Vzz_1e21_V_per_m2": 9.32, "asymmetry": 0.17, "isotope": "17O", "quadrupole_coupling_size_MHz": 5.77, "highest_NQR_line_MHz": 1.72}, "O11": {"Vzz_1e21_V_per_m2": -7.08, "asymmetry": 0.18, "isotope": "17O", "quadrupole_coupling_size_MHz": 4.38, "highest_NQR_line_MHz": 1.31}, "O12": {"Vzz_1e21_V_per_m2": -7.03, "asymmetry": 0.24, "isotope": "17O", "quadrupole_coupling_size_MHz": 4.35, "highest_NQR_line_MHz": 1.29}, "O13": {"Vzz_1e21_V_per_m2": 6.4, "asymmetry": 0.04, "isotope": "17O", "quadrupole_coupling_size_MHz": 3.96, "highest_NQR_line_MHz": 1.19}, "O14": {"Vzz_1e21_V_per_m2": 8.34, "asymmetry": 0.06, "isotope": "17O", "quadrupole_coupling_size_MHz": 5.16, "highest_NQR_line_MHz": 1.55}, "O15": {"Vzz_1e21_V_per_m2": 6.6, "asymmetry": 0.16, "isotope": "17O", "quadrupole_coupling_size_MHz": 4.09, "highest_NQR_line_MHz": 1.22}, "O16": {"Vzz_1e21_V_per_m2": 6.75, "asymmetry": 0.08, "isotope": "17O", "quadrupole_coupling_size_MHz": 4.18, "highest_NQR_line_MHz": 1.25}}}, "structure": {"cell": {"a": 6.784, "b": 9.658, "c": 10.506, "alpha": 90.77, "beta": 91.83, "gamma": 90.82}, "sites": [["Sr", "1a", 0, 0, 0], ["Sr", "2i", 0.1443, 0.8481, 0.304], ["Sr", "2i", 0.1448, 0.6446, 0.7863], ["Sr", "2i", 0.3277, 0.504, 0.1832], ["Sr", "2i", 0.3302, 0.9977, 0.6781], ["Sr", "2i", 0.5014, 0.3167, 0.4699], ["Sr", "2i", 0.4998, 0.1883, 0.9693], ["Mn", "2i", 0.0858, 0.3323, 0.9278], ["Mn", "2i", 0.0852, 0.1664, 0.4252], ["Mn", "2i", 0.2797, 0.1671, 0.2196], ["Mn", "2i", 0.2828, 0.3306, 0.7213], ["O", "1b", 0, 0, 0.5], ["O", "1c", 0, 0.5, 0], ["O", "2i", 0.0102, 0.0985, 0.2541], ["O", "2i", 0.0153, 0.3931, 0.762], ["O", "2i", 0.1641, 0.7283, 0.0388], ["O", "2i", 0.1715, 0.7869, 0.5462], ["O", "2i", 0.174, 0.1719, 0.8425], ["O", "2i", 0.1869, 0.3163, 0.336], ["O", "2i", 0.1886, 0.2763, 0.086], ["O", "2i", 0.1923, 0.2212, 0.5836], ["O", "2i", 0.3354, 0.0807, 0.382], ["O", "2i", 0.339, 0.4147, 0.8874], ["O", "2i", 0.3357, 0.014, 0.1201], ["O", "2i", 0.3732, 0.4819, 0.6411], ["O", "2i", 0.4682, 0.7603, 0.7867], ["O", "2i", 0.4732, 0.7522, 0.2822]], "relaxed_in": "r²SCAN+U (U = 1.7 eV on Mn)", "starting_structure": "a calculated one from the Materials Project"}, "ground_state": {"method": "r²SCAN+U", "program": "dft", "energy_above_hull_meV_per_atom": 47, "magnetic_order": "ferrimagnetic"}, "notes_on_the_results": {"notes": ["By Löwdin's projections, Mn1's d orbitals hold 5.02 electrons, and dxy + dx²−y² − (dxz + dyz)/2 − dz² is +0.03, with z along the axis of Vzz; Mn2's d orbitals hold 5.02 electrons, and dxy + dx²−y² − (dxz + dyz)/2 − dz² is −0.02, with z along the axis of Vzz; Mn4's d orbitals hold 5.03 electrons, and dxy + dx²−y² − (dxz + dyz)/2 − dz² is −0.03, with z along the axis of Vzz. These counts move charge from anions to cations, so they compare only between sites with like neighbours, and to about 0.03 electron. A positive imbalance makes Vzz more positive, but uneven p orbitals, which aren't counted, often outweigh it.", "Where the asymmetry is near 1, Vzz's sign and axis say little.", "The remaining notes are on the crystal's structure and ground state.", "Its opposed Mn moments are equal, as in an antiferromagnet, and it counts as ferrimagnetic only because no symmetry relates their sites.", "The electrons with a U may settle in several states, and this is the lowest that a search found in this cell."]}, "run_times": {"this_property": ["r²SCAN+U single point with electric field gradients (51 atoms, 144 k-points, spin-polarised): 12 min on 16 vCPUs (Intel Xeon).", "r²SCAN+U single point (51 atoms, 144 k-points, spin-polarised): 7.6 min on 32 vCPUs (Intel Xeon).", "Together these used 7.2 vCPU-hours."]}}